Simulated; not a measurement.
{"formula": "Bi2GeO5", "space_group": "Cmc2_1", "property": "electronic permittivity and Born charges", "method": {"name": "HSE06 perturbation theory, with the ions held, on the structure from r²SCAN", "program": "dft", "known_error": "In our tests of HSE06 on 19 crystals without moments, the electronic permittivity was typically 2% from the measured one, and at worst 35% too low."}, "notes": ["The indices and the reflectance, at normal incidence, hold well below the gap and above the vibrations, and the polarisability is by Clausius and Mossotti's relation. A single permittivity is a mean over directions, and the single index and the reflectance follow from the mean electronic permittivity. The principal indices are listed lowest first, and the birefringence is their spread.", "Tensors have x along a and y in the plane of a and b, and a Born tensor is that of the atom at its site's listed position, with a row for each direction of the field. An element's sites are numbered in the structure's order.", "The structure's stability wasn't tested in HSE06.", "The values leave out spin–orbit coupling.", "The remaining notes are on the crystal's structure and ground state.", "With spin–orbit coupling a gap in r²SCAN is usually too narrow, so it needn't be nearer the real one than the gap without."], "caution": "The crystal's structure or ground state is in some doubt; see the notes after the results.", "structure": {"cell": {"a": 15.722, "b": 5.52, "c": 5.402}, "sites": [["Bi", "8b", 0.1684, 0.2194, 0], ["Ge", "4a", 0, 0.3138, 0.4577], ["O", "4a", 0, 0.4164, 0.7717], ["O", "8b", 0.0959, 0.1682, 0.4064], ["O", "8b", 0.2481, 0.0147, 0.7235]], "relaxed_in": "r²SCAN", "starting_structure": "a calculated one from the Materials Project"}, "values": {"electronic_permittivity": 4.6, "refractive_index": 2.15, "principal_refractive_indices": [2.093, 2.163, 2.179], "birefringence": 0.086, "reflectance_below_the_gap": 0.133, "electronic_polarisability_Å3_per_formula_unit": 15.3, "electronic_permittivity_tensor": [[4.38, 0, 0], [0, 4.68, 0], [0, 0, 4.75]], "born_charges_e": [{"site": "Bi", "mean": 4.4, "tensor": [[3.67, 0.7, -0.21], [0.5, 4.66, 0.15], [0, 0.31, 4.87]]}, {"site": "Ge", "mean": 3.8, "tensor": [[4.5, 0, 0], [0, 3.44, 0.48], [0, 0.09, 3.47]]}, {"site": "O1", "mean": -2.39, "tensor": [[-2.11, 0, 0], [0, -2.26, -0.91], [0, -0.93, -2.78]]}, {"site": "O2", "mean": -2.41, "tensor": [[-2.74, 0.89, 0.58], [0.87, -2.28, 0.02], [0.32, 0.26, -2.21]]}, {"site": "O3", "mean": -2.7, "tensor": [[-2.12, -0.22, 0.24], [-0.46, -2.97, 0.06], [0.27, -0.33, -3.0]]}]}, "ground_state": {"method": "r²SCAN", "program": "dft", "energy_above_hull_meV_per_atom": 8, "magnetic_order": "none"}, "notes_on_the_results": {"notes": ["The field's k-mesh was a little too coarse. So the response is corrected by two thirds of the change that r²SCAN shows from that mesh to a converged one, since HSE06's electronic permittivity changed by about that share in our tests. Uncorrected, its mean is 4.56.", "The remaining notes are on the crystal's structure and ground state.", "Learned potentials relaxed some other structures of this formula and put them higher, and DFT didn't calculate them, so one may still be lower.", "Without spin–orbit coupling, a wide gap in r²SCAN of an oxide of Bi is typically within about 10% of the measured edge of absorption."]}, "run_times": {"this_property": ["HSE06 single point (16 atoms, 15 k-points): 40 s on 16 vCPUs (AMD EPYC).", "HSE06 DFPT permittivity and Born charges with their ground state (16 atoms, 15 k-points): 4.2 min on 16 vCPUs (AMD EPYC).", "r²SCAN DFPT permittivity and Born charges with their ground state (16 atoms, 15 k-points): 67 s on 4 vCPUs (AMD EPYC).", "r²SCAN DFPT permittivity and Born charges with their ground state (16 atoms, 36 k-points, 240-point k-mesh for the field's response in a reduced basis): 2.2 min on 16 vCPUs (AMD EPYC).", "Together these used 2.0 vCPU-hours."]}}